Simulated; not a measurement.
{"formula": "TiIrPtZn", "space_group": "F-43m", "property": "orbital make-up of the electronic states", "method": {"name": "r²SCAN, with Löwdin's projections of the states", "program": "our DFT code", "known_error": "In our tests on 61 crystals, our DFT code and VASP agreed within 0.05 eV on a centre and 1 point on a share nine times in ten, but another choice of orbitals often changes a share by 10 to 60% of itself, and typically moves a centre by 0.1 eV, or by 0.3 for an early metal's d and 0.7 for a metal's p."}, "notes": ["Our DFT code projects the states on free atoms' orbitals, made orthogonal by Löwdin's method, and our own script averages over energy, so counts and shares are approximate.", "A shell's centre is the mean energy of the middle 80% of its filled states, over all its element's atoms, and its marks are the means around their 10% and 90% points. Its count includes its share of the bonds, so a formally empty shell has one too.", "In our tests against measurement (in arXiv:1505.05245 and arXiv:2007.11150), r²SCAN put the d states of Zn and Cd 1.6 to 3.2 eV too high.", "Energies are from the Fermi level, and states are counted down to −12 eV, or −17 for Ti 3d and Zn 3d. A shell may have gaps between its marks, so its centre is a mean and needn't be a level. Weight in a distant band can pull a mark far out, and the centre too.", "Densities of states are of both spins, and are converged to about 5%, except beside narrow peaks and in dips. Those at the Fermi level are averaged over about 0.1 eV, so beside a steep edge they take in its tail.", "The rest of the states lies in shells that aren't named, such as most elements' outer s, or in no orbital, as between the atoms. Most metals' empty p shells aren't projected on, so their neighbours' counts and shares take in part of that weight.", "These states are calculated without spin–orbit coupling, which would split Ir 5d and Pt 5d."], "values": {"filled_shells": {"Ti 3d": {"electrons_per_atom": 2.8, "centre_eV": -3.27, "lower_mark_eV": -6.1, "upper_mark_eV": -0.7}, "Ir 5d": {"electrons_per_atom": 8.2, "centre_eV": -3.33, "lower_mark_eV": -5.9, "upper_mark_eV": -1.7}, "Pt 5d": {"electrons_per_atom": 9.0, "centre_eV": -4.31, "lower_mark_eV": -6.3, "upper_mark_eV": -2.2}, "Zn 3d": {"electrons_per_atom": 10.0, "centre_eV": -7.73, "lower_mark_eV": -8.0, "upper_mark_eV": -6.6}}, "states_at_the_fermi_level_per_eV_per_atom": 0.77, "mean_states_per_eV_per_atom_in_ranges_from_the_fermi_level": {"−1.5 to 0 eV": 0.31, "−0.3 to 0 eV": 0.74, "0 to 0.3 eV": 0.65, "0 to 1.5 eV": 0.92}, "shares_at_the_fermi_level_percent": {"Ti 3d": 30, "Ir 5d": 27, "Pt 5d": 24, "the rest": 20}, "states_at_the_fermi_level_per_eV_per_atom_of_its_element": {"Ti 3d": 0.92, "Ir 5d": 0.83, "Pt 5d": 0.73, "Zn 3d": 0.009}}, "structure": {"cell": {"a": 6.147}, "sites": [["Ti", "4a", 0, 0, 0], ["Ir", "4c", 0.25, 0.25, 0.25], ["Pt", "4d", 0.75, 0.75, 0.75], ["Zn", "4b", 0.5, 0.5, 0.5]], "relaxed_in": "r²SCAN", "starting_structure": "a calculated one from the Alexandria database"}, "ground_state": {"method": "r²SCAN", "program": "our DFT code", "energy_above_hull_meV_per_atom": 103, "magnetic_order": "none"}, "notes_on_the_results": {"notes": ["Within 1.5 eV of the Fermi level the density of states, per eV and atom and averaged over about 0.1 eV, is highest (1.56) at the upper end of that range. Within 1.5 eV of the Fermi level it is lowest (0.052) at −0.65 eV."]}, "run_times": {"this_property": ["Our DFT code, r²SCAN single point with density of states (4 atoms, 10×10×10 k-mesh, 19×19×19 k-mesh for the density of states): 21 s on 4 vCPUs (Intel Xeon)."]}}